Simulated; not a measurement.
{"material": "amorphous Ta₁O₁.₅₂N₀.₆₅ on monolayer MoS₂", "family": "amorphous insulators on monolayer channels", "design": {"channel": "MoS2", "host": "Ta", "guest": null, "share": 0.5, "nitrogen": 0.3}, "what": "one periodic stack of amorphous Ta₁O₁.₅₂N₀.₆₅ and monolayer MoS₂, with two interfaces", "formula": "Mo12Ta35H8N23O57S24", "method": "A stack is periodic, with one perfect trigonal prismatic sheet of 12 formula units between the two faces of a film of the insulator. The film was melted and quenched alone by the learned potential PET-MAD, with every mass set to 25 u, and four hydrogens on each face, which extra anions balance (two H₂O in an oxide). Restraints kept it within 21 Å, the anions apart, and each hydrogen on an anion near its face. That potential, with D3's dispersion, laid the sheet on the film and set the stack's height. Then r²SCAN+rVV10 relaxed its atoms for up to about eight steps at Γ, and r²SCAN at one other k-point lined up the sheet and the film's middle by the potentials at their atoms. The insulator's edges are medians over 6 cells of the glass alone, which PET-MAD quenched and r²SCAN relaxed. They are from PBE0 with 1/ε∞ of exact exchange, in one snapshot of PET-MAD's zero-point and 300 K vibrations. The sheet is cut from the 2H crystal, as r²SCAN+rVV10 relaxes that. Its edges are the free sheet's in HSE06, each moved as spin–orbit coupling moves r²SCAN's. The code is our DFT code, but for the crystal, the spin–orbit shifts and the glass's ε∞, which are VASP's.", "check_against_measurements": {"summary": "This method failed its check, against 20 barriers for holes by photoemission on MoS₂ and WS₂ of one or more layers. A change of insulator was 1.31 eV off (root mean square), where 0.5 was allowed and predicting no change gives 1.28. The values were 1.0 eV off, and the worst, one each of TiO₂ and ZnO, 2.5 eV. Three changes of channel on silica were 0.95 eV off, against 0.57. Six conduction edges by internal photoemission were from 0.4 eV too low to 1.4 eV too high. These figures are from before hydrogen was tethered to the anions in the melt. The channel's gap, which the barrier for electrons subtracts, is unchecked, as are the density, the permittivity and the bonds.", "properties": {}}, "caveats": ["The barriers rest on the dipoles of the film's faces, which the potential and the assumed amount of hydrogen set, and the standard errors leave that out. The potential feels no long-range field, and nothing keeps a film unpolarised. So a stack's barriers are for the film's middle, between faces whose own can differ by 2 eV. An insulator that is grown on a sheet may meet it quite differently, and its screening of the sheet's gap isn't included.", "A stack has a gap if r²SCAN gives it over 0.3 eV at its one k-point. The others are averaged in, and the mean is unsound if they are the majority.", "By our own rule, a cell is partly crystallised if its cations' strongest Bragg peak is over half a perfect crystal's. Glassy ones have 0.15 to 0.4 of it, and some lie between.", "The hybrid's gaps of these glasses can miss those of real films by about 2 eV either way. Silica's is 9.9 eV against a measured 8.9 (Afanas'ev and Stesmans, 2000).", "The quick quench leaves defects in some films, such as molecules of water, or silicon with under four anions."], "this_stack": {"electron_barrier_ev": 0.796, "hole_barrier_ev": 0.931, "r2scan_gap_at_one_k_point_ev": 1.96}, "mean_of_all_stacks": {"electron_barrier_ev": 0.726, "hole_barrier_ev": 0.997, "percent_with_a_gap": 93.75}, "partly_crystallised": false, "strongest_bragg_peak_of_the_cations": 0.21, "closest_pair_across_without_hydrogen": {"atoms": "S–O", "angstrom": 3.04}, "hydrogens_on_no_anion": 0, "quench_ps": 13.8, "structure_from_learned_potential": {"lattice_angstrom": [[11.0, 0.0, 0.0], [-5.5, 9.526, 0.0], [0.0, 0.0, 26.297]], "sites_fractional": [["Mo", 0.1525, 0.6317, 0.0609], ["S", 0.8183, 0.2953, 0.0048], ["S", 0.8197, 0.2992, 0.1221], ["Mo", 0.3193, 0.9646, 0.0619], ["S", 0.9852, 0.6321, 0.0026], ["S", 0.9874, 0.6324, 0.1207], ["Mo", 0.1532, 0.1315, 0.0626], ["S", 0.8193, 0.7989, 0.0032], ["S", 0.8192, 0.7974, 0.1213], ["Mo", 0.3198, 0.4648, 0.0613], ["S", 0.9866, 0.1306, 0.004], ["S", 0.9869, 0.1317, 0.1222], ["Mo", 0.4859, 0.7978, 0.0616], ["S", 0.1509, 0.463, 0.0026], ["S", 0.155, 0.4675, 0.12], ["Mo", 0.4858, 0.2986, 0.0622], ["S", 0.1527, 0.9654, 0.0031], ["S", 0.1529, 0.9646, 0.1214], ["Mo", 0.6524, 0.6314, 0.0619], ["S", 0.3192, 0.2971, 0.0029], ["S", 0.3197, 0.2996, 0.121], ["Mo", 0.8195, 0.9649, 0.0629], ["S", 0.4866, 0.6317, 0.0024], ["S", 0.4854, 0.6312, 0.1207], ["Mo", 0.6522, 0.1311, 0.0633], ["S", 0.3199, 0.7989, 0.0021], ["S", 0.318, 0.7963, 0.12], ["Mo", 0.8195, 0.465, 0.0622], ["S", 0.4874, 0.1324, 0.0034], ["S", 0.485, 0.1321, 0.1215], ["Mo", 0.9862, 0.7984, 0.062], ["S", 0.6527, 0.4648, 0.0029], ["S", 0.6525, 0.4657, 0.1212], ["Mo", 0.9862, 0.2974, 0.0629], ["S", 0.6539, 0.9665, 0.0035], ["S", 0.6514, 0.964, 0.1218], ["O", 0.8992, 0.3408, 0.8055], ["Ta", 0.0648, 0.5405, 0.6174], ["O", 0.2373, 0.6375, 0.4657], ["Ta", 0.1503, 0.9342, 0.4623], ["O", 0.9254, 0.1291, 0.4162], ["Ta", 0.8165, 0.6684, 0.8017], ["Ta", 0.4103, 0.9856, 0.7829], ["O", 0.1089, 0.0813, 0.3497], ["O", 0.6589, 0.0953, 0.3849], ["O", 0.5534, 0.1767, 0.7904], ["Ta", 0.7262, 0.1571, 0.3186], ["O", 0.9775, 0.9132, 0.4348], ["O", 0.9075, 0.3371, 0.3164], ["O", 0.4312, 0.4111, 0.4761], ["O", 0.7488, 0.5473, 0.379], ["N", 0.4383, 0.6924, 0.6865], ["O", 0.9519, 0.1958, 0.8896], ["Ta", 0.9688, 0.3668, 0.8714], ["Ta", 0.7164, 0.2089, 0.6411], ["O", 0.0998, 0.3955, 0.637], ["O", 0.3564, 0.8899, 0.2275], ["O", 0.6352, 0.561, 0.5616], ["N", 0.2752, 0.3124, 0.6699], ["Ta", 0.1164, 0.8764, 0.5883], ["N", 0.1535, 0.5167, 0.8697], ["O", 0.9652, 0.8961, 0.5706], ["Ta", 0.4309, 0.8093, 0.2741], ["Ta", 0.4061, 0.8415, 0.6591], ["Ta", 0.2374, 0.2546, 0.3877], ["O", 0.8658, 0.3918, 0.6064], ["Ta", 0.9839, 0.2614, 0.4716], ["O", 0.5811, 0.2623, 0.4201], ["O", 0.2236, 0.8639, 0.4134], ["Ta", 0.5675, 0.7651, 0.7549], ["O", 0.971, 0.69, 0.4534], ["Ta", 0.3725, 0.2272, 0.5055], ["O", 0.8632, 0.6563, 0.8714], ["N", 0.5856, 0.7736, 0.2574], ["O", 0.7362, 0.8246, 0.7112], ["O", 0.3385, 0.8419, 0.8349], ["O", 0.3749, 0.2913, 0.5729], ["N", 0.7417, 0.4897, 0.7729], ["N", 0.1742, 0.8097, 0.5208], ["O", 0.1469, 0.5971, 0.3587], ["Ta", 0.065, 0.2272, 0.6789], ["Ta", 0.5474, 0.3459, 0.7688], ["Ta", 0.1083, 0.7594, 0.7062], ["Ta", 0.921, 0.0069, 0.3668], ["O", 0.7734, 0.6332, 0.6455], ["O", 0.8497, 0.4171, 0.9048], ["N", 0.7091, 0.8276, 0.602], ["O", 0.2068, 0.0451, 0.529], ["Ta", 0.593, 0.3659, 0.3648], ["N", 0.9858, 0.8005, 0.7661], ["N", 0.3147, 0.8901, 0.7217], ["O", 0.7997, 0.809, 0.3655], ["Ta", 0.8516, 0.0228, 0.5716], ["N", 0.9513, 0.06, 0.6393], ["N", 0.6104, 0.3118, 0.6257], ["Ta", 0.9699, 0.4093, 0.7385], ["Ta", 0.6381, 0.7241, 0.5373], ["Ta", 0.0821, 0.9988, 0.7865], ["O", 0.6136, 0.0333, 0.2711], ["O", 0.0603, 0.115, 0.7392], ["N", 0.4184, 0.8508, 0.3429], ["N", 0.3843, 0.62, 0.7831], ["N", 0.4445, 0.6614, 0.5224], ["Ta", 0.7562, 0.5019, 0.5918], ["Ta", 0.8392, 0.8295, 0.654], ["Ta", 0.823, 0.7084, 0.4214], ["N", 0.1788, 0.3514, 0.4429], ["O", 0.6918, 0.675, 0.4683], ["N", 0.4626, 0.915, 0.4689], ["O", 0.7618, 0.9128, 0.511], ["Ta", 0.5977, 0.109, 0.4539], ["O", 0.8021, 0.4858, 0.5207], ["O", 0.0012, 0.0036, 0.8441], ["O", 0.559, 0.9226, 0.771], ["O", 0.7683, 0.1671, 0.482], ["O", 0.9803, 0.4271, 0.4763], ["N", 0.4165, 0.3514, 0.3596], ["O", 0.5082, 0.1756, 0.507], ["O", 0.4277, 0.8574, 0.5859], ["Ta", 0.3498, 0.5313, 0.4624], ["O", 0.9796, 0.553, 0.69], ["O", 0.2687, 0.0377, 0.7998], ["O", 0.8449, 0.0634, 0.3167], ["N", 0.9736, 0.6505, 0.5829], ["N", 0.0371, 0.8493, 0.6634], ["O", 0.1473, 0.5662, 0.5529], ["Ta", 0.1062, 0.4535, 0.3055], ["N", 0.8593, 0.2536, 0.695], ["O", 0.4531, 0.232, 0.7105], ["O", 0.4867, 0.4763, 0.7385], ["N", 0.137, 0.4007, 0.7361], ["O", 0.1048, 0.6262, 0.7714], ["Ta", 0.3518, 0.7856, 0.5195], ["O", 0.2914, 0.0408, 0.6233], ["O", 0.1653, 0.3441, 0.3362], ["Ta", 0.3359, 0.4902, 0.7124], ["O", 0.0675, 0.3982, 0.2356], ["O", 0.4136, 0.635, 0.4044], ["N", 0.2024, 0.735, 0.6429], ["O", 0.749, 0.1141, 0.5874], ["O", 0.4497, 0.343, 0.8289], ["O", 0.0011, 0.1831, 0.5319], ["O", 0.6345, 0.2759, 0.314], ["O", 0.2816, 0.6216, 0.2739], ["O", 0.5635, 0.0333, 0.6658], ["Ta", 0.2993, 0.7434, 0.3939], ["Ta", 0.0024, 0.5945, 0.5107], ["N", 0.2617, 0.1319, 0.4399], ["Ta", 0.2468, 0.6474, 0.8171], ["O", 0.6811, 0.7254, 0.8026], ["Ta", 0.3962, 0.2302, 0.6398], ["H", 0.5755, 0.6776, 0.2543], ["H", 0.4155, 0.9862, 0.2177], ["H", 0.6871, 0.8504, 0.2564], ["H", 0.1335, 0.4509, 0.2091], ["H", 0.9685, 0.1207, 0.8765], ["H", 0.8478, 0.5041, 0.8989], ["H", 0.9071, 0.7378, 0.8932], ["H", 0.4233, 0.2735, 0.8551]]}, "structure_after_r2scan": {"lattice_angstrom": [[11.0, 0.0, 0.0], [-5.5, 9.526, 0.0], [0.0, 0.0, 26.297]], "sites_fractional": [["Mo", 0.2339, 0.6342, 0.0663], ["S", 0.9015, 0.3001, 0.008], ["S", 0.9002, 0.3, 0.1263], ["Mo", 0.4002, 0.967, 0.0664], ["S", 0.0666, 0.6331, 0.007], ["S", 0.0677, 0.6342, 0.126], ["Mo", 0.2336, 0.1338, 0.0664], ["S", 0.9002, 0.8004, 0.007], ["S", 0.901, 0.8008, 0.1259], ["Mo", 0.4013, 0.4674, 0.0664], ["S", 0.0671, 0.1339, 0.0072], ["S", 0.0672, 0.1332, 0.1262], ["Mo", 0.5671, 0.8004, 0.0664], ["S", 0.2336, 0.4666, 0.0072], ["S", 0.2352, 0.4681, 0.1254], ["Mo", 0.5671, 0.3002, 0.0668], ["S", 0.2337, 0.9671, 0.0069], ["S", 0.2333, 0.9671, 0.1255], ["Mo", 0.7337, 0.634, 0.0668], ["S", 0.401, 0.3004, 0.0071], ["S", 0.4003, 0.3004, 0.1259], ["Mo", 0.9005, 0.9673, 0.0665], ["S", 0.5676, 0.6339, 0.007], ["S", 0.5671, 0.6341, 0.126], ["Mo", 0.7338, 0.1334, 0.0668], ["S", 0.4004, 0.8005, 0.0069], ["S", 0.4008, 0.8008, 0.1257], ["Mo", 0.9006, 0.4669, 0.0668], ["S", 0.5676, 0.134, 0.0073], ["S", 0.5665, 0.133, 0.1262], ["Mo", 0.0672, 0.8003, 0.0663], ["S", 0.7334, 0.4674, 0.0079], ["S", 0.7338, 0.4671, 0.1263], ["Mo", 0.0672, 0.2999, 0.067], ["S", 0.7339, 0.9674, 0.0071], ["S", 0.7333, 0.9663, 0.1261], ["O", 0.8835, 0.3315, 0.8078], ["Ta", 0.0312, 0.5235, 0.6144], ["O", 0.2216, 0.6422, 0.466], ["Ta", 0.125, 0.9305, 0.4597], ["O", 0.9127, 0.1412, 0.4165], ["Ta", 0.7931, 0.6577, 0.8003], ["Ta", 0.3824, 0.9774, 0.7811], ["O", 0.0843, 0.0895, 0.3473], ["O", 0.6442, 0.1125, 0.3827], ["O", 0.5267, 0.1678, 0.7888], ["Ta", 0.7052, 0.1699, 0.3149], ["O", 0.9548, 0.9202, 0.4313], ["O", 0.8859, 0.351, 0.3059], ["O", 0.4135, 0.4124, 0.4748], ["O", 0.7211, 0.5533, 0.38], ["N", 0.4271, 0.6931, 0.6861], ["O", 0.9522, 0.1924, 0.8928], ["Ta", 0.9543, 0.3562, 0.8732], ["Ta", 0.679, 0.2053, 0.6414], ["O", 0.0497, 0.3656, 0.6321], ["O", 0.3245, 0.9223, 0.2328], ["O", 0.6162, 0.5664, 0.559], ["N", 0.2567, 0.3141, 0.6676], ["Ta", 0.091, 0.8741, 0.5843], ["N", 0.1351, 0.5137, 0.869], ["O", 0.9453, 0.8979, 0.5654], ["Ta", 0.3986, 0.8249, 0.2709], ["Ta", 0.3797, 0.8316, 0.6576], ["Ta", 0.2096, 0.2593, 0.388], ["O", 0.8283, 0.3872, 0.6079], ["Ta", 0.9648, 0.2737, 0.4708], ["O", 0.5475, 0.2627, 0.4196], ["O", 0.203, 0.864, 0.4123], ["Ta", 0.5503, 0.764, 0.7544], ["O", 0.946, 0.7021, 0.4541], ["Ta", 0.3519, 0.2259, 0.503], ["O", 0.8425, 0.64, 0.8691], ["N", 0.5444, 0.7826, 0.2465], ["O", 0.7184, 0.8312, 0.7117], ["O", 0.3132, 0.8366, 0.834], ["O", 0.3433, 0.2849, 0.5703], ["N", 0.7203, 0.4798, 0.7704], ["N", 0.1512, 0.8023, 0.5198], ["O", 0.1315, 0.6021, 0.3578], ["Ta", 0.0565, 0.2267, 0.6772], ["Ta", 0.5223, 0.3361, 0.7657], ["Ta", 0.0788, 0.7464, 0.7043], ["Ta", 0.8981, 0.0164, 0.3656], ["O", 0.7499, 0.6334, 0.6446], ["O", 0.8355, 0.4014, 0.9098], ["N", 0.6904, 0.8279, 0.6029], ["O", 0.1908, 0.0395, 0.5258], ["Ta", 0.5662, 0.3725, 0.3653], ["N", 0.9591, 0.7891, 0.7616], ["N", 0.2868, 0.8756, 0.7205], ["O", 0.7724, 0.8183, 0.3643], ["Ta", 0.834, 0.0317, 0.5717], ["N", 0.9331, 0.0533, 0.6389], ["N", 0.5778, 0.3132, 0.6237], ["Ta", 0.9355, 0.4016, 0.7391], ["Ta", 0.6169, 0.7308, 0.5374], ["Ta", 0.0548, 0.9868, 0.7846], ["O", 0.59, 0.0475, 0.2679], ["O", 0.0424, 0.1098, 0.7383], ["N", 0.4019, 0.8543, 0.3418], ["N", 0.358, 0.6123, 0.7807], ["N", 0.4214, 0.6652, 0.5234], ["Ta", 0.7315, 0.5044, 0.5915], ["Ta", 0.8205, 0.8337, 0.6541], ["Ta", 0.7965, 0.7185, 0.4202], ["N", 0.1606, 0.3604, 0.4453], ["O", 0.6638, 0.6846, 0.467], ["N", 0.4467, 0.9192, 0.4651], ["O", 0.7396, 0.9207, 0.5123], ["Ta", 0.5793, 0.1165, 0.452], ["O", 0.7779, 0.4816, 0.5197], ["O", 0.9684, 0.982, 0.8418], ["O", 0.5368, 0.9169, 0.7716], ["O", 0.7479, 0.1741, 0.4816], ["O", 0.9507, 0.4348, 0.4636], ["N", 0.3881, 0.3569, 0.36], ["O", 0.4888, 0.1754, 0.5069], ["O", 0.4021, 0.8587, 0.5845], ["Ta", 0.3365, 0.5361, 0.4625], ["O", 0.9497, 0.5432, 0.6888], ["O", 0.242, 0.0276, 0.7986], ["O", 0.8242, 0.0789, 0.3163], ["N", 0.9517, 0.6468, 0.5815], ["N", 0.0167, 0.8393, 0.6595], ["O", 0.0903, 0.525, 0.5475], ["Ta", 0.0854, 0.46, 0.3025], ["N", 0.8022, 0.2516, 0.6995], ["O", 0.4228, 0.2211, 0.7086], ["O", 0.4639, 0.4692, 0.7359], ["N", 0.1073, 0.395, 0.73], ["O", 0.0742, 0.6159, 0.7718], ["Ta", 0.335, 0.7943, 0.5165], ["O", 0.262, 0.0358, 0.6209], ["O", 0.1364, 0.3543, 0.3404], ["Ta", 0.3163, 0.4953, 0.7144], ["O", 0.0892, 0.3871, 0.2368], ["O", 0.3976, 0.6406, 0.4042], ["N", 0.1791, 0.7056, 0.6445], ["O", 0.7258, 0.1129, 0.59], ["O", 0.4263, 0.3382, 0.8255], ["O", 0.9763, 0.1914, 0.5322], ["O", 0.6108, 0.2865, 0.3141], ["O", 0.2448, 0.6418, 0.2691], ["O", 0.5255, 0.0296, 0.6647], ["Ta", 0.2843, 0.7452, 0.3929], ["Ta", 0.9743, 0.59, 0.5075], ["N", 0.2331, 0.1326, 0.4387], ["Ta", 0.2212, 0.6427, 0.8158], ["O", 0.656, 0.7131, 0.8014], ["Ta", 0.3694, 0.2263, 0.637], ["H", 0.5397, 0.689, 0.2507], ["H", 0.3836, 0.022, 0.2274], ["H", 0.6427, 0.8588, 0.2372], ["H", 0.157, 0.4411, 0.2109], ["H", 0.9578, 0.113, 0.8779], ["H", 0.8311, 0.4861, 0.9019], ["H", 0.8787, 0.7204, 0.8916], ["H", 0.3945, 0.267, 0.8514]]}, "definitions": "The barrier for holes is the channel's valence edge less the insulator's, and that for electrons is the insulator's conduction edge less the channel's. By our own rule, the glass's valence edge passes over one filled level for every 20 anions, which in oxides usually puts it 0.2 to 0.7 eV under the highest, and with nitrogen can put it further. Its conduction edge passes over up to as many empty levels that are spread over fewer than ten atoms.", "run_times": ["r²SCAN and HSE06 on the channel in our DFT code, 2 runs (3 to 12 atoms): 8 to 30 s each on 16 vCPUs (AMD EPYC, Intel Xeon).", "melt, quench and vibrations of the glass with PET-MAD, 6 runs (98 atoms): 1,614 to 2,679 s each on 4 vCPUs (AMD EPYC).", "r²SCAN relaxation of the glass in our DFT code, 6 runs (98 atoms): 198 to 735 s each on 16 vCPUs (AMD EPYC, Intel Xeon).", "levels of the glass in our DFT code, once with HSE06 and twice with dielectric-dependent PBE0, 6 runs (98 atoms): 195 to 745 s each on 16 vCPUs (AMD EPYC, Intel Xeon).", "melt and quench of the film with PET-MAD, 16 runs (123 atoms): 758 to 1,588 s each on 4 vCPUs (AMD EPYC, Intel Xeon).", "relaxation of the sheet on the film with PET-MAD and D3, 16 runs (159 atoms): 485 to 645 s each on 4 vCPUs (AMD EPYC).", "r²SCAN+rVV10 relaxation of the stack in our DFT code, 16 runs (159 atoms): 63 to 234 s each on 16 vCPUs (AMD EPYC, Intel Xeon)."]}